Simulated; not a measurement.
{"formula": "CaLa3N", "space_group": "Pm-3m", "property": "electric field gradients and quadrupole couplings", "method": {"name": "r²SCAN+rVV10", "program": "dft", "known_error": "In our tests on 74 crystals, 83 quadrupole couplings of various elements lay typically 10% from the measured ones, and within 25% four times in five, though small ones can be far off."}, "notes": ["The gradients are for atoms at rest. Vzz is the tensor's principal value of largest size. A coupling is the size of eQVzz/h, for the isotope's tabulated quadrupole moment Q (Stone, IAEA, INDC(NDS)-0833, 2021)."], "structure": {"cell": {"a": 5.271}, "sites": [["Ca", "1a", 0, 0, 0], ["La", "3c", 0, 0.5, 0.5], ["N", "1b", 0.5, 0.5, 0.5]], "relaxed_in": "r²SCAN+rVV10", "starting_structure": "a calculated one from the Alexandria database"}, "values": {"sites": {"Ca": {"Vzz_1e21_V_per_m2": 0.0}, "La": {"Vzz_1e21_V_per_m2": -31.0, "asymmetry": 0.0, "Vzz_axis": "along ⟨100⟩ (towards a neighbouring N)", "isotope": "139La", "quadrupole_coupling_size_MHz": 155, "highest_NQR_line_MHz": 33.1}, "N": {"Vzz_1e21_V_per_m2": 0.0}}}, "ground_state": {"method": "r²SCAN+rVV10", "program": "dft", "energy_above_hull_meV_per_atom": 98, "magnetic_order": "none"}, "notes_on_the_results": {"notes": ["Among the atoms of La, Vzz lies along 3 different directions."]}, "run_times": {"this_property": ["r²SCAN+rVV10 single point with electric field gradients, 2 runs (5 atoms): 10 s (1,372 k-points) and 15 s (2,916 k-points) on 4 vCPUs."]}}